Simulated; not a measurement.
{"material": "amorphous SiO₂/largely crystalline HfO₂ with an oxide layer of 75% Ti and 25% Lu", "family": "dipole layers between amorphous silica and largely crystalline hafnia", "design": {"dopant": "Ti", "codopant": "Lu", "share": 25}, "added_cations_1e14_per_cm2": {"Lu": 1.81, "Ti": 5.44}, "method": "Learned potentials made this structure. NEP89 quenched the two films, and PET-MAD relaxed them, and then, with every mass set to 25 u, melted the middle of the stack at 5000 K, held it at 3200 K for 4.5 ps, cooled it to 1400 K in 9 ps and then to 100 K, and relaxed it. r²SCAN at 500 eV (PAW, Γ point, dipole correction) then relaxed it for up to 12 steps, towards 0.12 eV/Å. Atoms tagged 0 stayed where the potentials put them, and those tagged 2 moved as one body. The undoped stacks' and crystalline oxides' values were calculated beforehand in the DFT code, with the same PAW files. A threshold shift is the vacuum step of a blank, which is the same stack with a layer of HfO₂, less this stack's.", "check_against_measurements": "This method missed its check: for six elements, differences between mean shifts were 0.32 V off, where 0.25 was allowed and predicting no change gives 0.44. That supports a large change's direction, and not its size. The other quantities are unchecked. No measured shift was compared for Lu. Measured with Ti alone, in other stacks: about +0.25 V for 1 nm of its oxide (Maeng et al., Applied Physics Letters 96, 082905, 2010).", "limits": "There is no silicon channel, gate metal or fixed charge, and the layer was put at the interface by hand. The potentials have no explicit long-range electrostatics. PET-MAD's energies favour large dipoles more than r²SCAN's do, so it probably exaggerates differences between layers. The slab's free faces can set its gap. The melt's height is fixed by an assumed volume for each oxide, which the added thickness mostly repeats.", "note": "This is one small glass. Its step scatters from glass to glass by 0.6 to 1.2 V, depending on the layer, so only the mean of many is a prediction. A state's shares are as the DFT code divides it among the atoms, and another division would give other shares.", "zero_of_the_shifts": "The blank only adds HfO₂ to HfO₂, which should shift nothing, yet its vacuum step lies 0.26 ± 0.05 V from that of the stack with no layer, for an unknown cause. So the zero of these shifts is unsure by about that much, and those from the blank were mostly more negative than the measured ones. This layer's mean shift is negative from the blank and positive from the stack with no layer, so the calculation doesn't show which way it moves a threshold.", "threshold_shift_of_all_cells_V": {"mean": -0.099, "standard_error": 0.064, "cells": 126, "mean_from_the_stack_with_no_layer": 0.167}, "r2SCAN": {"vacuum_step_hafnia_less_silica_eV": -1.986, "slab_gap_eV": 3.527, "highest_filled_state_shares": {"O": 0.95, "Si": 0.0, "Hf": 0.05, "Ti": 0.0, "Lu": 0.0}, "lowest_empty_state_shares": {"O": 0.21, "Si": 0.01, "Hf": 0.01, "Ti": 0.77, "Lu": 0.0}, "threshold_shift_V": 0.161, "largest_force_left_eV_per_angstrom": 0.103, "dopants": {"Lu": {"effective_coordination_number": 4.92, "oxygen_bond_angstrom": 2.18, "share_of_its_oxygens_on_Si": 0.0, "share_of_its_oxygens_on_Hf": 0.78}, "Ti": {"effective_coordination_number": 3.88, "oxygen_bond_angstrom": 1.82, "share_of_its_oxygens_on_Si": 0.35, "share_of_its_oxygens_on_Hf": 0.35}}, "Si_O_Si_bridges": 44, "oxygens_on_one_Si": 8, "O_O_bonds": 0}, "structure_from_the_learned_potentials": {"cell_angstrom": [10.5, 10.5, 29.0], "elements": "O Si O O O O O O Si Si O O O Si O O O Si O O Si O O O Si Si O Si Si Si Si O O O O O O Si Si O Si O Si O O O O O Si Si O O O Si O O O Si O O Si O Si O O Si Si O O O O O Hf O O O Hf O O O O O O O O O Hf O Hf O O O O O O O Hf O O O O O Hf O Hf O O O Hf O Hf Hf Hf O O O Hf O Hf Hf O O O Hf Hf O Hf O Hf O O Hf O O O Hf O Hf Hf Hf O Hf O O O O Ti Ti Ti O Ti O O O O O Lu O O O Lu Ti Ti O O O O", "tags": "11000011000111110101000110110001100010001001010111000100100101010110100021211122221122221212212211122111121222221212111121122122212211111212211111111111111111111111111", "positions_angstrom": [[10.388, 3.868, 12.027], [0.758, 1.128, 9.265], [7.84, 9.416, 5.688], [8.157, 5.403, 7.477], [1.144, 0.239, 5.934], [3.814, 4.537, 5.675], [7.56, 9.446, 10.022], [6.467, 1.109, 9.855], [5.002, 1.686, 6.21], [2.759, 5.348, 6.637], [5.724, 2.92, 5.464], [1.346, 1.63, 12.487], [4.909, 9.598, 10.342], [4.374, 10.217, 11.759], [5.742, 6.223, 12.485], [7.154, 9.511, 14.992], [7.448, 3.324, 8.985], [9.271, 4.921, 11.372], [1.737, 1.59, 8.056], [2.898, 9.745, 12.269], [8.158, 5.497, 5.849], [0.932, 2.723, 5.736], [3.029, 6.828, 6.056], [9.467, 4.987, 9.762], [8.392, 8.449, 10.959], [9.995, 9.21, 8.74], [9.846, 8.506, 10.204], [1.102, 2.917, 11.502], [6.322, 9.556, 6.254], [4.019, 7.942, 6.672], [8.679, 4.283, 8.527], [5.508, 5.739, 9.943], [9.605, 6.184, 12.338], [1.177, 5.092, 6.536], [6.14, 9.698, 7.871], [0.122, 8.522, 5.691], [8.404, 8.987, 12.481], [4.744, 5.787, 8.534], [5.435, 4.437, 5.918], [9.903, 0.354, 8.789], [6.589, 5.892, 11.162], [5.652, 0.36, 5.593], [0.051, 3.935, 6.314], [5.116, 3.481, 12.464], [9.838, 3.474, 7.709], [4.867, 3.192, 9.892], [8.956, 8.503, 7.727], [1.421, 0.114, 10.37], [1.516, 0.061, 11.998], [6.079, 2.467, 9.102], [4.578, 7.365, 8.108], [5.369, 8.294, 5.84], [9.338, 4.465, 5.36], [5.593, 9.449, 14.493], [8.583, 6.984, 5.449], [2.973, 9.179, 6.581], [0.456, 2.465, 10.09], [1.333, 9.26, 6.538], [5.412, 1.902, 7.755], [2.623, 3.49, 11.296], [9.041, 8.372, 6.105], [5.654, 5.33, 15.342], [1.845, 1.586, 6.437], [7.596, 7.072, 10.758], [5.596, 4.886, 7.481], [4.154, 2.888, 11.322], [6.217, 10.059, 9.462], [3.397, 1.702, 6.027], [0.376, 9.838, 12.894], [3.217, 5.222, 8.22], [0.969, 8.95, 8.095], [6.674, 5.241, 5.22], [6.361, 7.789, 23.354], [6.31, 1.408, 17.648], [10.317, 6.05, 23.727], [3.905, 0.68, 18.078], [10.477, 0.687, 19.658], [3.357, 4.984, 13.78], [2.259, 9.546, 23.774], [5.064, 9.538, 23.724], [2.578, 4.291, 21.95], [10.358, 4.302, 21.764], [1.234, 2.919, 16.732], [7.634, 4.64, 11.449], [2.26, 6.041, 23.768], [7.834, 0.792, 21.963], [6.36, 0.79, 23.35], [7.506, 9.543, 23.78], [10.484, 4.192, 19.717], [10.364, 0.793, 21.767], [6.704, 7.225, 17.176], [10.31, 2.554, 23.718], [2.584, 0.791, 21.959], [1.169, 2.572, 19.543], [5.114, 7.783, 21.766], [7.836, 7.796, 21.97], [2.647, 9.53, 18.55], [3.286, 6.091, 16.469], [6.584, 4.32, 18.111], [5.107, 4.288, 21.758], [2.254, 2.546, 23.769], [4.694, 10.462, 15.389], [5.385, 0.81, 19.571], [9.311, 9.499, 20.125], [2.652, 2.37, 18.101], [10.366, 7.807, 21.774], [9.214, 0.956, 18.112], [7.83, 4.297, 21.957], [3.698, 6.04, 22.241], [7.501, 2.543, 23.769], [8.948, 6.046, 22.254], [1.11, 4.295, 23.347], [8.32, 8.412, 16.311], [5.113, 0.785, 21.763], [3.961, 9.546, 20.139], [5.063, 6.034, 23.719], [2.812, 6.264, 18.438], [6.491, 2.517, 19.908], [10.464, 7.854, 19.613], [5.441, 7.966, 19.708], [5.059, 2.541, 23.716], [9.145, 4.318, 18.228], [9.153, 7.623, 18.018], [1.116, 7.796, 23.357], [1.11, 0.795, 23.352], [3.97, 6.105, 20.102], [3.699, 9.542, 22.246], [7.506, 6.039, 23.778], [8.944, 2.546, 22.244], [6.472, 6.206, 19.814], [10.316, 9.554, 23.738], [3.694, 2.542, 22.24], [9.159, 2.505, 20.131], [1.34, 0.511, 17.89], [6.455, 9.6, 19.439], [7.89, 2.595, 18.364], [1.515, 7.895, 18.143], [6.356, 4.29, 23.346], [7.884, 5.945, 18.464], [8.952, 9.546, 22.258], [2.584, 7.794, 21.962], [5.18, 4.21, 19.627], [3.962, 2.47, 20.032], [9.181, 6.105, 20.133], [3.753, 2.662, 16.255], [8.574, 2.564, 16.294], [5.068, 6.76, 16.177], [7.946, 2.639, 14.635], [5.148, 1.537, 16.174], [8.314, 4.313, 14.121], [9.284, 9.98, 13.741], [5.023, 7.965, 14.865], [0.526, 5.177, 14.887], [4.158, 7.908, 18.107], [1.282, 9.567, 19.998], [3.493, 4.283, 18.359], [10.344, 1.288, 16.371], [9.044, 1.277, 13.93], [5.436, 9.815, 12.921], [8.822, 7.054, 15.11], [2.359, 4.407, 15.507], [9.549, 5.677, 14.134], [5.058, 4.924, 13.581], [1.127, 5.8, 19.434], [4.138, 1.296, 11.556], [6.189, 2.288, 14.869], [9.738, 9.731, 15.587]]}, "structure_after_r2SCAN": {"cell_angstrom": [10.5, 10.5, 29.0], "elements": "O Si O O O O O O Si Si O O O Si O O O Si O O Si O O O Si Si O Si Si Si Si O O O O O O Si Si O Si O Si O O O O O Si Si O O O Si O O O Si O O Si O Si O O Si Si O O O O O Hf O O O Hf O O O O O O O O O Hf O Hf O O O O O O O Hf O O O O O Hf O Hf O O O Hf O Hf Hf Hf O O O Hf O Hf Hf O O O Hf Hf O Hf O Hf O O Hf O O O Hf O Hf Hf Hf O Hf O O O O Ti Ti Ti O Ti O O O O O Lu O O O Lu Ti Ti O O O O", "tags": "11000011000111110101000110110001100010001001010111000100100101010110100021211122221122221212212211122111121222221212111121122122212211111212211111111111111111111111111", "positions_angstrom": [[10.357, 3.914, 12.016], [0.741, 1.154, 9.258], [7.84, 9.416, 5.688], [8.157, 5.403, 7.477], [1.144, 0.239, 5.934], [3.814, 4.537, 5.675], [7.522, 9.47, 10.036], [6.44, 1.127, 9.865], [5.002, 1.686, 6.21], [2.759, 5.348, 6.637], [5.724, 2.92, 5.464], [1.331, 1.714, 12.477], [4.856, 9.642, 10.33], [4.319, 10.283, 11.735], [5.695, 6.296, 12.473], [6.963, 9.622, 15.032], [7.448, 3.324, 8.985], [9.232, 4.959, 11.373], [1.737, 1.59, 8.056], [2.853, 9.814, 12.286], [8.158, 5.497, 5.849], [0.932, 2.723, 5.736], [3.029, 6.828, 6.056], [9.437, 5.012, 9.766], [8.363, 8.49, 10.965], [9.995, 9.21, 8.74], [9.819, 8.534, 10.216], [1.072, 2.979, 11.467], [6.322, 9.556, 6.254], [4.019, 7.942, 6.672], [8.679, 4.283, 8.527], [5.494, 5.753, 9.949], [9.557, 6.234, 12.331], [1.177, 5.092, 6.536], [6.14, 9.698, 7.871], [0.122, 8.522, 5.691], [8.358, 9.053, 12.492], [4.744, 5.787, 8.534], [5.435, 4.437, 5.918], [9.903, 0.354, 8.789], [6.561, 5.929, 11.164], [5.652, 0.36, 5.593], [0.051, 3.935, 6.314], [5.024, 3.569, 12.46], [9.838, 3.474, 7.709], [4.867, 3.229, 9.879], [8.956, 8.503, 7.727], [1.4, 0.16, 10.382], [1.484, 0.143, 12.007], [6.072, 2.48, 9.097], [4.578, 7.365, 8.108], [5.369, 8.294, 5.84], [9.338, 4.465, 5.36], [5.423, 9.575, 14.495], [8.583, 6.984, 5.449], [2.973, 9.179, 6.581], [0.413, 2.493, 10.074], [1.333, 9.26, 6.538], [5.412, 1.902, 7.755], [2.584, 3.555, 11.232], [9.041, 8.372, 6.105], [5.457, 5.451, 15.321], [1.845, 1.586, 6.437], [7.579, 7.106, 10.783], [5.596, 4.886, 7.481], [4.111, 2.948, 11.286], [6.181, 10.082, 9.456], [3.397, 1.702, 6.027], [0.32, 9.961, 12.913], [3.217, 5.222, 8.22], [0.969, 8.95, 8.095], [6.674, 5.241, 5.22], [6.096, 7.962, 23.351], [6.099, 1.547, 17.655], [10.053, 6.224, 23.724], [3.672, 0.828, 18.061], [10.231, 0.868, 19.654], [3.203, 5.127, 13.701], [1.995, 9.72, 23.771], [4.8, 9.711, 23.72], [2.313, 4.464, 21.947], [10.094, 4.476, 21.761], [1.053, 3.042, 16.648], [7.596, 4.674, 11.457], [1.995, 6.214, 23.765], [7.569, 0.966, 21.96], [6.095, 0.963, 23.347], [7.241, 9.716, 23.777], [10.231, 4.386, 19.717], [10.1, 0.967, 21.764], [6.497, 7.362, 17.128], [10.045, 2.727, 23.715], [2.319, 0.965, 21.956], [0.915, 2.771, 19.491], [4.85, 7.957, 21.762], [7.572, 7.97, 21.966], [2.398, 9.692, 18.548], [3.077, 6.239, 16.462], [6.33, 4.484, 18.116], [4.842, 4.462, 21.754], [1.989, 2.719, 23.766], [4.511, 10.622, 15.342], [5.138, 0.975, 19.568], [9.06, 9.682, 20.114], [2.423, 2.523, 18.069], [10.102, 7.981, 21.771], [8.984, 1.136, 18.106], [7.566, 4.471, 21.954], [3.433, 6.214, 22.238], [7.236, 2.716, 23.766], [8.684, 6.22, 22.25], [0.845, 4.468, 23.344], [8.149, 8.528, 16.282], [4.848, 0.958, 21.759], [3.694, 9.707, 20.137], [4.798, 6.207, 23.716], [2.562, 6.432, 18.424], [6.241, 2.685, 19.901], [10.209, 8.029, 19.609], [5.171, 8.132, 19.716], [4.794, 2.715, 23.713], [8.906, 4.5, 18.213], [8.922, 7.773, 18.021], [0.851, 7.97, 23.354], [0.846, 0.968, 23.349], [3.703, 6.292, 20.098], [3.435, 9.715, 22.243], [7.241, 6.213, 23.775], [8.679, 2.72, 22.241], [6.21, 6.376, 19.803], [10.051, 9.728, 23.735], [3.43, 2.716, 22.236], [8.908, 2.69, 20.125], [1.098, 0.681, 17.893], [6.193, 9.763, 19.488], [7.658, 2.772, 18.359], [1.26, 8.061, 18.148], [6.091, 4.464, 23.342], [7.627, 6.112, 18.464], [8.688, 9.72, 22.255], [2.32, 7.967, 21.959], [4.926, 4.373, 19.622], [3.71, 2.622, 20.023], [8.92, 6.273, 20.13], [3.601, 2.838, 16.275], [8.369, 2.724, 16.285], [4.868, 6.885, 16.152], [7.783, 2.765, 14.614], [4.973, 1.681, 16.166], [8.177, 4.439, 14.112], [9.219, 10.095, 13.72], [4.797, 8.107, 14.85], [0.383, 5.312, 14.9], [3.912, 8.065, 18.1], [1.032, 9.744, 19.99], [3.233, 4.448, 18.373], [10.127, 1.422, 16.351], [8.916, 1.393, 13.965], [5.374, 9.915, 12.913], [8.668, 7.178, 15.091], [2.234, 4.534, 15.458], [9.412, 5.8, 14.131], [4.915, 5.036, 13.544], [0.889, 5.977, 19.454], [4.083, 1.362, 11.534], [6.027, 2.437, 14.877], [9.59, 9.839, 15.575]]}, "run_times": ["melt and quench of 2 cells with the learned potential PET-MAD, 64 runs (167 atoms): 2,076 to 5,847 s each on 4 vCPUs (AMD EPYC, Intel Xeon).", "r²SCAN relaxation, 128 runs (167 atoms): 122 to 1,165 s each on 16 vCPUs (AMD EPYC, Intel Xeon).", "HSE06 single point, 4 runs (167 atoms): 754 to 1,381 s each on 16 vCPUs (Intel Xeon)."]}